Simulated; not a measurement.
{"formula": "Cd2ZnSe2S", "space_group": "Cmc2_1", "property": "point defect", "of": {"defect": "Zn vacancy"}, "method": {"name": "DD-RSH-CAM supercell at one k-point, with the atoms held where r²SCAN+rVV10 left them after a search in PBEsol, and corrected for its size", "program": "VASP 6.6.1, with our DFT code for the band gap and the permittivities, and pydefect 0.10.1 for the correction"}, "notes": ["Charges from +4 to −2 were calculated, in a supercell of 48 atoms whose images lie 9.8 Å apart. There, at one mean-value k-point, away from Γ, VASP relaxed 43 defect structures with PBEsol, and then, with r²SCAN+rVV10, the best at each charge that the defect held. A relaxation stops, often at its first step in the second functional, once it is predicted to gain under 4 meV more in the first or 8 meV in the second, and that gain is counted. One that runs out of steps may have up to 50 meV left. The size correction (after Kumagai and Oba) uses a static permittivity of 9.2 to 9.8 by axis.", "The remaining notes are on the crystal's structure and ground state.", "The gap in r²SCAN+rVV10 is typically 20 to 30% too narrow, by our tests."], "caution": "Some of these results are doubtful; see the notes after them.", "values": {"host_band_gap_eV": 2.58, "stable_charges": [4, 3, 2, 0, -2], "further_charges_may_be_stable": true, "transition_levels": [{"charges": "+4/+3", "above_valence_band_eV": 0.02, "below_conduction_band_eV": 2.56}, {"charges": "+3/+2", "above_valence_band_eV": 0.03, "below_conduction_band_eV": 2.55}, {"charges": "+2/0", "above_valence_band_eV": 0.85, "below_conduction_band_eV": 1.73}, {"charges": "0/-2", "above_valence_band_eV": 1.17, "below_conduction_band_eV": 1.42}]}, "structure": {"cell": {"a": 12.505, "b": 7.166, "c": 6.708}, "sites": [["Cd", "8b", 0.1588, 0.1754, 0], ["Zn", "4a", 0, 0.3515, 0.4833], ["Se", "8b", 0.1557, 0.1793, 0.6059], ["S", "4a", 0, 0.3563, 0.1348]], "relaxed_in": "r²SCAN+rVV10", "starting_structure": "a calculated one from the Alexandria database"}, "ground_state": {"method": "r²SCAN+rVV10", "program": "our DFT code", "energy_above_hull_meV_per_atom": 22, "magnetic_order": "none"}, "notes_on_the_results": {"notes": ["VASP then ran DD-RSH-CAM on seven of the defect's structures and on the perfect cell, with the atoms held. Those are the states that were stable in r²SCAN or might become so, and the hybrid hasn't tested any other charge. The valence-band top is the perfect cell's highest level, moved by r²SCAN's step from its k-point to the true top, and the gap of 2.6 eV is DD-RSH-CAM's by our DFT code. DD-RSH-CAM's share of exact exchange falls from 100% at short range to 16% at long range, which is the inverse of the crystal's electronic permittivity, and is half way between at 0.4 Å.", "As the Fermi level rises through the gap, the defect's charge goes from +4 to +3, then +2, then 0, then −2. (+4/+3) lies 0.02 eV above the valence-band top and 2.56 eV below the conduction-band bottom. (+3/+2) lies 0.03 eV above the valence-band top and 2.55 eV below the conduction-band bottom. (+2/0) lies 0.85 eV above the valence-band top and 1.73 eV below the conduction-band bottom. It takes more than one electron at once, and there the charge +1 lies at most 0.85 eV higher (which is what a free hole adds to the charge of 0), so the size of any negative U isn't known. (0/−2) lies 1.17 eV above the valence-band top and 1.42 eV below the conduction-band bottom. It takes more than one electron at once, but there the charge −1 lies 0.06 eV higher, so near that a negative U isn't shown.", "Counting from the valence-band top, the study from r²SCAN+rVV10's energies, in HSE06's gap of 2.0 eV, has (+2/0) at 0.35 eV; (0/−1) unsettled at 0.43 eV; (−1/−2) at 0.98 eV. That puts (+2/0) 1.67 eV and (−1/−2) 1.05 eV below HSE06's conduction-band bottom. That study's energy at a charge of −1 isn't plain r²SCAN's, whose self-interaction tends to spread a carrier. The trapped hole's energy is taken from its orbital, as calculated in the same structure without that carrier.", "At a charge of −2, its 2 nearest S (at first 2.33 Å away) move about 0.05 Å inwards, and its 2 nearest Se (at first 2.45 Å away) move about 0.2 Å inwards. At a charge of 0, its 2 nearest S (at first 2.33 Å away) move about 0.1 Å inwards, and its 2 nearest Se (at first 2.45 Å away) move about 0.5 Å inwards, and two Se have formed a bond of 2.41 Å. At a charge of +2, one Se atom nearby moves 3.0 Å, into the empty site, and then has 2 S at 2.46 to 2.49 Å and 1 Se at 2.50 Å. At a charge of +3, with one unpaired electron and 76% of the atoms' spin on one Se and two S, one Se atom nearby moves 2.5 Å, into the empty site, and then has 2 S at 2.35 to 2.48 Å and 1 Se at 2.43 Å. At a charge of +4, one Se atom nearby moves 2.0 Å towards the site, and then has 1 S at 2.24 Å and 1 Se at 2.28 Å, while one other Se atom moves 1.7 Å towards the site, and 4 atoms have between them formed 2 S–Se bonds of 2.25 Å and 1 Se–Se bond of 2.28 Å.", "At a charge of +4, DD-RSH-CAM leaves a force of 0.9 eV/Å, net of any in the perfect cell, on an atom, so that state might gain up to some tenths of an eV by relaxing. With self-interaction taken out, the study in r²SCAN traps a hole 0.98 eV from the valence-band top, at a charge of −1. Methods can differ by half an eV or more on such a carrier, even on one structure.", "At a charge of 0 or above, the vacancy's holes can bond the anions around it in many ways. So further starting structures brought those anions together, or moved one towards the empty site. The most promising new structures, if any, were also relaxed in r²SCAN+rVV10, and count where it finds them clearly lower. A still lower one isn't ruled out. That near the valence-band top, and at so high a charge, (+4/+3) and (+3/+2) may not lie in the gap at all, given the error of the correction for the cell's size.", "At a charge of +2 and +3 it has in effect become Se on Zn's site beside a vacancy of Se. No barrier to that change was calculated, so a plain vacancy may persist, with other levels. Only the nearest neighbours are listed, so longer bonds may be left out.", "The charge +3 is stable by only 0.01 eV, which is within this method's error, so it may not be stable at all."], "on_the_method": {"known_error": "This sort of defect wasn't checked systematically, but donors' levels deeper than 0.1 eV were 0.4 eV from measured ones on average, and anion vacancies' 0.2 eV."}}, "run_times": {"this_property": ["Our DFT code, r²SCAN DFPT permittivity and Born charges with their ground state (12 atoms, 96 k-points, further k-points of its own for the field's response): 3.4 min on 4 vCPUs (Intel Xeon 6975P-C).", "Our DFT code, RPA@r²SCAN dielectric matrix at one q-point with its ground state (12 atoms, 4 k-points, 1,254 empty bands, 150 eV screening cutoff): 63 s on 16 vCPUs (AMD EPYC).", "Our DFT code, DD-RSH-CAM single point (12 atoms, 64 k-points): 3.2 min on 16 vCPUs (AMD EPYC).", "Our DFT code, r²SCAN single point, 2 runs (12 atoms): 9 s (36 k-points) and 20 s (128 k-points) on 4 vCPUs (AMD EPYC).", "Our DFT code, r²SCAN single point with band energies, 3 runs (12 atoms, 36 k-points): from 10 s (bands at 4 k-points) to 27 s (bands at 57 k-points) on 4 vCPUs (AMD EPYC), summing to 47 s.", "Our DFT code, HSE06 single point (12 atoms, 36 k-points): 69 s on 16 vCPUs (AMD EPYC).", "Our DFT code, r²SCAN single point with band energies (12 atoms, 64 k-points, bands at 4 k-points): 20 s on 4 vCPUs (AMD EPYC).", "Our DFT code, r²SCAN DFPT Γ-point phonons, permittivity and Born charges with their ground state (12 atoms, 72 k-points, 6×6×6 k-mesh for the density and further k-points of its own for the field's response): 2.7 min on 16 vCPUs (AMD EPYC).", "pydefect, finite-size charge corrections, 55 runs: 2 to 4 s each on 4 vCPUs, summing to 2.1 min.", "Its runs, timed or not, include those on the perfect crystal, and the semilocal search for the defect's structures."]}}